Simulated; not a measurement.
{"formula": "Na3Zn2NiF9", "space_group": "P-3m1", "property": "relaxed structure and formation energy", "method": {"name": "r²SCAN+U (U = 2.4 eV on Ni)", "program": "dft", "known_error": "On oxides and halides with a U in our tests, it missed measured formation enthalpies by 0.03 eV per atom and volumes by 1% on average. Its competing phases and elements may have used any of our builds. Put on one zero, their energies agreed within 0.13 meV per atom in nine of ten, but about one magnetic run in fifty ended in another state."}, "notes": ["A learned potential took the relaxation's first steps, and DFT finished it. No distortion of lower symmetry was looked for, except any that an order of spins or orbitals brings, so the crystal may be unstable against one.", "The hull is built from a list of measured and predicted phases of these elements, in the same method. Most of those were relaxed by a learned potential and then loosely by DFT, which in a few left the potential's cell as it was.", "The energies of the metals with a U, and of O₂, F₂ and Cl₂, each have a shift that is fitted to measured formation enthalpies.", "In our tests on fluorides of Cr and Co, the method favoured the metal's higher valence by about 0.2 eV per metal atom, which bears on the energy above the hull.", "A label such as Na1 counts that element's sites, in the structure's order.", "The formation energy is relative to bcc Na, hcp Zn, Ni's fitted energy and F₂'s fitted energy.", "Our list of phases has no other structure of this formula, so none was compared.", "Its gap is called direct or indirect in the zone of the magnetic cell, which is twice as large as the crystal's primitive cell and folds its bands.", "In our tests on five chlorides and bromides, the gap in r²SCAN with a U was up to 1.5 eV too narrow. We have tested no fluoride, whose gap may be several eV too narrow.", "r²SCAN+U can choose the wrong magnetic order, or give one to a crystal that really has none."], "structure": {"cell": {"a": 5.607, "c": 6.885}, "sites": [["Na", "1a", 0, 0, 0], ["Na", "2d", "1/3", "2/3", 0.3554], ["Zn", "2d", "1/3", "2/3", 0.8348], ["Ni", "1b", 0, 0, 0.5], ["F", "3e", 0.5, 0, 0], ["F", "6i", 0.1675, 0.8325, 0.6627]], "relaxed_in": "r²SCAN+U (U = 2.4 eV on Ni)", "before_relaxation": {"source": "a calculated one from the Alexandria database", "space_group": "P-3m1", "cell": {"a": 5.696, "c": 6.987}, "sites": [["Na", "1a", 0, 0, 0], ["Na", "2d", "1/3", "2/3", 0.3457], ["Zn", "2d", "1/3", "2/3", 0.8328], ["Ni", "1b", 0, 0, 0.5], ["F", "3e", 0.5, 0, 0], ["F", "6i", 0.1664, 0.8336, 0.663]]}}, "values": {"formation_energy_eV_per_atom": -2.649, "energy_above_hull_meV_per_atom": 76, "band_gap_eV": 4.08, "gap_is_direct": false, "least_direct_gap_eV": 4.47, "density_g_per_cm3": 3.8, "volume_Å3_per_atom": 12.49, "magnetic_order": "antiferromagnetic", "kind_of_order_is_decided_in_this_method": true, "net_moment_μB_per_formula_unit": 0.0, "dimensions_of_bonding": 3, "is_polar": false, "nearest_neighbours_Å": {"Ni–F": 1.98, "Zn–F": 1.98, "Na–F": 2.66}, "neighbours": {"Na1": "12 F (6 at 2.80 and 6 at 2.84 Å) [NaF₁₂ cuboctahedron]", "Na2": "12 F (3 at 2.66, 6 at 2.81 and 3 at 2.93 Å) [NaF₁₂ cuboctahedron]", "Zn": "6 F (3 at 1.98 and 3 at 2.00 Å) [ZnF₆ octahedron]", "Ni": "6 F at 1.98 Å [NiF₆ octahedron]", "F1": "2 Zn at 1.98 Å (180° apart) and 4 Na (2 at 2.80 and 2 at 2.93 Å)", "F2": "1 Ni at 1.98 Å, 1 Zn at 2.00 Å (Ni–F–Zn 178°) and 4 Na (1 at 2.66, 2 at 2.81 and 1 at 2.84 Å)"}, "shortest_distances_of_other_pairs_Å": {"Na–Zn": 3.3, "Na–Ni": 3.39, "Na–Na": 3.8, "Zn–Zn": 3.96, "Zn–Ni": 3.97}, "lowest_mixture_of_other_formulas": [{"formula": "NaZnF3", "space_group": "Pnma", "share_of_atoms": 0.667, "formation_energy_eV_per_atom": -2.783, "structure_is_from": "the Materials Project"}, {"formula": "NaNiF3", "space_group": "Pnma", "share_of_atoms": 0.333, "formation_energy_eV_per_atom": -2.61, "structure_is_from": "the Materials Project"}], "energy_above_that_mixture_meV_per_atom": 76}, "notes_on_the_results": {"notes": ["Through its 12 F, Na1 shares faces with 6 Na, 6 Zn and 2 Ni, and corners with 12 Na. Through its 12 F, Na2 shares faces with 6 Na, 5 Zn and 3 Ni, and corners with 12 Na. Through its 6 F, Zn shares faces with 8 Na, and corners with 3 Zn (Zn–F–Zn 180°) and 3 Ni. Through its 6 F, Ni shares faces with 8 Na, and corners with 6 Zn.", "Occupations of the d shells' natural orbitals, out of 1 for each spin, with U = 2.4 eV on Ni: Ni, majority 1.00 × 5 and minority 1.00 × 3, 0.11 × 2."]}, "run_times": {"relaxation_and_ground_state": ["The learned potential PET-OMat, first guess at the structure, which DFT may not use (15 atoms): 18 s on 4 vCPUs (AMD EPYC).", "r²SCAN+U single point, 4 runs: from 8 s (15 atoms, 4×4×4 k-mesh, light settings) to 17 s (30 atoms, 32 k-points, spin-polarised, light settings) on 4 vCPUs (Intel Xeon), summing to 50 s.", "r²SCAN+U single point, 2 runs (30 atoms, 32 k-points, spin-polarised, light settings): 4 to 13 s each on 16 vCPUs (AMD EPYC).", "r²SCAN+U relaxation, 3 runs (spin-polarised): from 14 s (15 atoms, 288 k-points, 2 steps) to 44 s (15 atoms, 4×4×4 k-mesh, 7 steps) on 16 vCPUs (Intel Xeon), summing to 88 s.", "r²SCAN+U single point with band energies, 2 runs (30 atoms, 144 k-points, spin-polarised): 47 s (bands at 35 k-points) and 2.2 min (bands at 74 k-points) on 16 vCPUs (Intel Xeon).", "Together these used 81 vCPU-minutes."]}}